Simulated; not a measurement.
{"formula": "CoPd9Pt2", "space_group": "P4/mmm", "property": "electric field gradients and quadrupole couplings", "method": {"name": "r²SCAN", "program": "our DFT code", "known_error": "These runs use our DFT code's usual PAW data, as the ground state did."}, "notes": ["The gradients are for atoms at rest. Vzz is the tensor's principal value of largest size. A coupling is the size of eQVzz/h, for the isotope's tabulated quadrupole moment Q (Stone, IAEA, INDC(NDS)-0833, 2021). A site's number counts its element's sites in the structure's order.", "Spin–orbit coupling is left out, which can move the gradients at and beside Pt. In our tests it moved some heavy elements' by next to nothing, and Bi's in Bi₂Se₃ by over half.", "We haven't compared a gradient at Pt with measurement, so the known error doesn't cover it.", "The gradients are those of the magnetic state, whose order, uneven filling of the orbitals or slight distortion can give a site a gradient or an asymmetry that the structure's symmetry forbids. Where it makes a site's atoms differ, the largest is given. An NQR line leaves out the hyperfine field of that order, which would split it.", "The remaining notes are on the crystal's structure and ground state.", "r²SCAN puts the magnetic metals Cr, Fe and Co too low in energy beside many of their compounds, so one that has been made can seem unstable, most of all where that element is among its competing phases.", "r²SCAN can give a metal moments that are too large, or that the real one lacks, and can choose the wrong order."], "caution": "Some of these results are doubtful; see the notes after them.", "structure": {"cell": {"a": 3.884, "c": 11.751}, "sites": [["Co", "1a", 0, 0, 0], ["Pd", "1c", 0.5, 0.5, 0], ["Pd", "2e", 0, 0.5, 0.5], ["Pd", "2h", 0.5, 0.5, 0.3285], ["Pd", "4i", 0, 0.5, 0.1605], ["Pt", "2g", 0, 0, 0.3331]], "relaxed_in": "r²SCAN", "starting_structure": "a calculated one from the Alexandria database"}, "values": {"sites": {"Co": {"Vzz_1e21_V_per_m2": -2.35, "asymmetry": 0.0, "isotope": "59Co", "quadrupole_coupling_size_MHz": 23.9, "highest_NQR_line_MHz": 5.11}, "Pd1": {"Vzz_1e21_V_per_m2": -0.98, "asymmetry": 0.0, "isotope": "105Pd", "quadrupole_coupling_size_MHz": 15.6, "highest_NQR_line_MHz": 4.69}, "Pd2": {"Vzz_1e21_V_per_m2": -1.61, "asymmetry": 0.67, "isotope": "105Pd", "quadrupole_coupling_size_MHz": 25.8, "highest_NQR_line_MHz": 7.19}, "Pd3": {"Vzz_1e21_V_per_m2": -1.75, "asymmetry": 0.0, "isotope": "105Pd", "quadrupole_coupling_size_MHz": 28.0, "highest_NQR_line_MHz": 8.39}, "Pd4": {"Vzz_1e21_V_per_m2": 0.54, "asymmetry": 0.12, "isotope": "105Pd", "quadrupole_coupling_size_MHz": 8.57, "highest_NQR_line_MHz": 2.56}, "Pt": {"Vzz_1e21_V_per_m2": -1.44, "asymmetry": 0.0, "Vzz_axis": "along c"}}}, "ground_state": {"method": "r²SCAN", "program": "our DFT code", "energy_above_hull_meV_per_atom": 25, "magnetic_order": "ferromagnetic"}, "notes_on_the_results": {"notes": ["At Pt, a coarser mesh of k-points changes the gradient by 15%.", "By Löwdin's projections in our DFT code, Pt's d orbitals hold 9.00 electrons, and dxy + dx²−y² − (dxz + dyz)/2 − dz² is −0.03, with z along the axis of Vzz. These counts move charge from anions to cations, so they compare only between sites with like neighbours, and to about 0.03 electron. A positive imbalance makes Vzz more positive, but uneven p orbitals, which aren't counted, often outweigh it.", "The gradient at Pd1, Pd2, Pd3, Pd4 and Pt is what is left of large parts that cancel. In our repeats of gradients over 0.3 × 10²¹ V/m² that passed our other checks, our DFT code's and VASP's sizes differed by over a quarter at 3 of 36 sites of Pd.", "At Co, Pd1, Pd2, Pd3 and Pd4, a coarser mesh of k-points may change the gradient by up to a quarter, or by 0.04 × 10²¹ V/m² where it is small."]}, "run_times": {"this_property": ["Our DFT code, r²SCAN single point with electric field gradients (12 atoms, 1,024 k-points, spin-polarised): 95 s on 16 vCPUs (Intel Xeon).", "Our DFT code, r²SCAN single point with electric field gradients on a coarser k-mesh as a check (12 atoms, 486 k-points, spin-polarised): 2.4 min on 4 vCPUs (Intel Xeon).", "Our DFT code, r²SCAN single point (12 atoms, 486 k-points, spin-polarised): 50 s on 16 vCPUs (AMD EPYC).", "Together these used 48 vCPU-minutes."]}}